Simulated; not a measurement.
{"formula": "HgB4O7", "space_group": "Pmn2_1", "property": "dielectric response", "method": {"name": "r²SCAN perturbation theory, at 0 K", "program": "dft", "known_error": "In our tests against measurements, in r²SCAN, electronic permittivities of main-group and closed-shell compounds were typically 4% too high (65 crystals), and static ones under 20 were 4% off (85, mostly measured at room temperature)."}, "notes": ["The indices and the reflectance, at normal incidence, hold well below the gap and above the vibrations, and the polarisability is by Clausius and Mossotti's relation. A single permittivity is a mean over directions, and the single index and the reflectance follow from the mean electronic permittivity. The principal indices are listed lowest first, and the birefringence is their spread.", "Tensors have x along a and y in the plane of a and b, and a Born tensor is that of the atom at its site's listed position, with a row for each direction of the field. An element's sites are numbered in the structure's order.", "The listed frequencies are harmonic, at Γ and transverse, with each degenerate set given once. Stability away from Γ wasn't calculated.", "The static permittivity is for a cell that keeps its shape, so it leaves out any part from a piezoelectric strain.", "The values leave out spin–orbit coupling.", "The remaining notes are on the crystal's structure and ground state.", "The measured crystal that matches it was made under high pressure, and may be only metastable at normal pressure.", "A real form can lie above another if it is made at high pressure or temperature. DFT can also misrank two forms, as r²SCAN puts rutile above anatase, and hcp Co above bcc.", "The gap in r²SCAN is typically 20 to 30% too narrow, by our tests."], "values": {"static_permittivity": 13.1, "electronic_permittivity": 3.98, "ionic_permittivity": 9.15, "refractive_index": 1.99, "principal_refractive_indices": [1.982, 1.996, 2.005], "birefringence": 0.023, "reflectance_below_the_gap": 0.11, "electronic_polarisability_Å3_per_formula_unit": 11.7, "static_permittivity_tensor": [[12.2, 0, 0], [0, 14.5, 0], [0, 0, 12.7]], "electronic_permittivity_tensor": [[3.93, 0, 0], [0, 4.02, 0], [0, 0, 3.98]], "born_charges_e": [{"site": "Hg", "mean": 2.94, "tensor": [[2.76, 0, 0], [0, 3.08, 0.07], [0, 0.1, 2.98]]}, {"site": "B1", "mean": 2.58, "tensor": [[2.47, 0.13, -0.05], [-0.12, 2.74, 0.17], [0.11, 0.07, 2.53]]}, {"site": "B2", "mean": 2.56, "tensor": [[3.05, -0.16, 0], [-0.19, 2.18, 0.01], [-0.11, 0.04, 2.44]]}, {"site": "O1", "mean": -1.78, "tensor": [[-2.45, 0, 0], [0, -1.44, 0.24], [0, 0.26, -1.45]]}, {"site": "O2", "mean": -1.9, "tensor": [[-2.0, -0.09, -0.37], [-0.13, -1.54, -0.39], [-0.29, -0.31, -2.15]]}, {"site": "O3", "mean": -1.95, "tensor": [[-2.03, 0.46, -0.1], [0.51, -2.36, -0.2], [-0.21, -0.18, -1.45]]}, {"site": "O4", "mean": -1.88, "tensor": [[-1.65, -0.44, 0.39], [-0.39, -1.85, -0.14], [0.34, -0.13, -2.13]]}], "infrared_active_frequencies_cm-1": [57, 63, 91, 100, 101, 123, 243, 256, 264, 286, 292, 301, 357, 444, 448, 459, 489, 499, 505, 555, 572, 593, 619, 631, 644, 655, 662, 731, 739, 773, 801, 808, 820, 824, 833, 893, 895, 904, 913, 943, 972, 983, 989, 1021, 1035, 1047, 1048, 1054, 1066, 1140, 1175, 1309], "permittivity_that_each_adds": [0.06, 0.01, 2.57, 1.93, 1.27, 0.66, 0.01, 0.01, 0.0, 0.0, 0.0, 0.02, 0.03, 0.0, 0.01, 0.0, 0.0, 0.0, 0.03, 0.03, 0.0, 0.0, 0.04, 0.01, 0.09, 0.07, 0.02, 0.01, 0.11, 0.42, 0.01, 0.18, 0.06, 0.09, 0.08, 0.13, 0.01, 0.14, 0.0, 0.02, 0.09, 0.01, 0.19, 0.0, 0.18, 0.14, 0.01, 0.23, 0.0, 0.06, 0.08, 0.0], "other_optical_frequencies_cm-1": [96, 133, 226, 313, 409, 491, 530, 611, 664, 739, 772, 816, 928, 984, 1029, 1080, 1167], "highest_polar_longitudinal_frequency_cm-1": 1310}, "structure": {"cell": {"a": 10.678, "b": 4.39, "c": 4.193}, "sites": [["Hg", "2a", 0, 0.1805, 0], ["B", "4b", 0.1204, 0.6734, 0.4933], ["B", "4b", 0.249, 0.8258, 0.9717], ["O", "2a", 0, 0.7742, 0.3846], ["O", "4b", 0.1343, 0.7287, 0.8321], ["O", "4b", 0.1398, 0.3535, 0.4192], ["O", "4b", 0.2227, 0.8646, 0.3283]], "relaxed_in": "r²SCAN", "starting_structure": "a measured one from the Crystallography Open Database"}, "ground_state": {"method": "r²SCAN", "program": "dft", "energy_above_hull_meV_per_atom": 34, "magnetic_order": "none"}, "notes_on_the_results": {"notes": ["Of the 9.15 that the ions add to the mean permittivity, 2.57 comes from the vibration at 91 cm⁻¹ (kinetic energy 43% Hg, 42% O and 15% B), 1.93 from that at 100 cm⁻¹ (43% Hg, 43% O and 14% B) and 1.27 from that at 101 cm⁻¹ (54% O, 27% Hg and 19% B). The polar vibrations' mean frequency, weighted by what each adds and taken over inverse squares, is 116 cm⁻¹.", "The lowest optical vibration's kinetic energy is 99% Hg, and the highest one's 67% B and 33% O.", "The remaining notes are on the crystal's structure and ground state.", "The crystal lies 34 meV per atom above another structure of this formula, one from the Materials Project in space group Pbca."]}, "run_times": {"this_property": ["r²SCAN DFPT Γ-point phonons, permittivity and Born charges with their ground state (24 atoms, 80 k-points, further k-points of its own for the field's response): 72 s on 16 vCPUs (AMD EPYC)."]}}